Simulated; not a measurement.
{"title": "Condensation, on amorphous SiO₂ with 4.1 OH per nm²: first HfCl₄ binds at O–H and loses Cl as HCl; then H₂O replaces the grafted group's Cl with OH, releasing HCl (three times); and in this step the grafted group loses OH as H₂O to another O–H", "sort": "condensation", "process": "Steps of this sort occur in a film's cross-linking during atomic layer deposition. These molecules and this surface are one of many combinations that were calculated for comparison, and need not be a working process.", "equation": "O–H* + O–Hf(OH)₃* → (O)₂Hf(OH)₂* + H₂O", "notation": "A star marks what is bound to the surface. The atoms before a grafted atom count the surface's hydrogens that its ligands have taken, and it may be bonded to more.", "surface": "amorphous SiO₂ with 4.1 OH per nm², carrying the product of O–H* + HfCl₄ → O–HfCl₃* + HCl, and then of O–HfCl₃* + H₂O → O–HfCl₂(OH)* + HCl, and then of O–HfCl₂(OH)* + H₂O → O–HfCl(OH)₂* + HCl, and then of O–HfCl(OH)₂* + H₂O → O–Hf(OH)₃* + HCl. Its Hf atom is bonded to one O and one OH of the face's own", "molecules": ["HfCl₄, hafnium tetrachloride", "H₂O, water"], "series": [{"series": "on several surfaces: first HfCl₄ binds at X–H and loses Cl as HCl; then H₂O replaces the grafted group's Cl with OH, releasing HCl (three times); and in this step the grafted group loses OH as H₂O to another X–H", "what_changes": "the surface", "here": "amorphous SiO₂ with 4.1 OH per nm²"}, {"series": "on amorphous SiO₂ with 4.1 OH per nm²: first MCl₄ binds at O–H and loses Cl as HCl; then H₂O replaces the grafted group's Cl with OH, releasing HCl (three times); and in this step the grafted group loses OH as H₂O to another O–H", "what_changes": "the central atom M", "here": "Hf"}], "method": {"slab": "The slab was cut from a glass that the learned potential PET-MAD-S 1.6 quenched from the melt, and that r²SCAN+rVV10 relaxed to zero stress. Its lower part is held, and the cut bonds there are capped with H or OH. That potential chose which silanols to condense, and annealed the top, and r²SCAN+rVV10 then chose among several forms. This is one patch of 1.5 nm² of one glass, whose sites differ from each other and from other patches'. It has strained small rings, and hollows about 5 Å deep. The first exchange was kept to silanols with another Si's within 3.2 Å, so that a second is in reach. For this record DFT relaxed all but the 34 held atoms of the slab's 107 (HfSi₂₉H₁₄O₆₃), in a periodic cell of 12.05 by 12.04 Å at 91° (1.45 nm²) that is 27.5 Å high.", "dft": "Plane-wave PAW DFT in our DFT code, with a cutoff of 540 eV (around which the plane waves fade out), the Γ point alone, Gaussian smearing of 0.01 eV and a dipole correction. Each gas is one molecule in a box, at the same cutoff. Structures were converged on r²SCAN+rVV10's own forces, to 0.03 eV/Å unless a doubt says otherwise, by our optimiser, in which a learned potential only chooses the next point. Each energy is then a single point with a search for lower electronic states, magnetic ones included. The values in HSE06-D3(BJ), rev-vdW-DF2, RPBE and ωB97M-V are such single points on r²SCAN+rVV10's structures, and not those methods' own minima or saddles. RPBE has no dispersion term, so can put a state that dispersion binds, as it does a large adsorbed molecule, far too high.", "search": "Paths were searched with the potential PET-MAD (PET-MAD-S 1.6, learned from r²SCAN without spin), with D3(BJ) added. From 15 choices of reacting atoms it relaxed 220 poses with the bonds half made, tried to climb from 32 of them to saddles, and drove the bonds from 20 other starts, and found 45 paths, repeats included. The choices were of these sorts: at an OH bonded to one Hf and one Si, with that group's own hydrogen; at an OH bonded to one Si, with that group's own hydrogen; at an OH bonded to one Hf and one Si, with the proton of a neighbour, an OH bonded to one Si. A second learned potential made 183 further searches for saddles. The path that is given began as the second potential's proposal. 9 of the lowest paths were then tried in DFT. The record gives one that runs downhill from the gas if there is one, and otherwise the lowest, preferring those without side reactions. Each saddle has a negative curvature in DFT, and was followed down on both sides. A lower path, or another reaction altogether, may exist.", "zero_point_terms": "They are harmonic, from the vibrations of 13 atoms at and around the reacting bonds, with all the others held. Each is for r²SCAN+rVV10's own states, and needn't suit a method whose value is between others.", "warnings": "The optimiser's points go through the program's interface for dynamics, which can warn of a trajectory's energy whenever the search jumps to an unrelated structure. A real change of electronic state at a given structure shows against its single point, and is then listed as a doubt."}, "known_errors": ["This sort of step hasn't been checked against measurements. Where 17 of our saddles' energies from the gas were set against experiments, mostly for small molecules on silicon and metals, r²SCAN+rVV10 was off by 0.38 eV on average (70% of their mean size), and too low in 16. On the same structures the error was 0.30 eV (55%) in rev-vdW-DF2, 0.28 eV (51%) in RPBE.", "In 97 random steps of this kind, searched with one potential, a second search with twice the tries found a path more than 0.1 eV lower, or one with no barrier, in 16, where barriers averaged 0.9 eV. Three slower ones hadn't ended, and neither search can find a mechanism that wasn't among its routes.", "On our structures, mostly of non-metals, VASP's single points repeated 133 of r²SCAN+rVV10's barriers to 0.008 eV on average (1% of their mean size), and 159 reaction energies to 0.012 eV (1%). A finer k-mesh moved such values by under 0.01 eV on average (under 1%), and by 0.17 eV at most.", "Energies are electronic ones, extrapolated to no smearing, with no zero-point, thermal or entropy terms and no spin–orbit coupling. They hold for this slab and coverage, and the slab's size wasn't varied for this case."], "doubts": ["Some of these results are doubtful; see the notes after them."], "reacting_bonds": {"site_and_mechanism": "at an OH bonded to one Si, with that group's own hydrogen", "bonds_to_form": ["H102–O104", "Hf100–O99"], "bonds_to_break": ["O99–H102"], "bonds_free_to_break_or_stay": ["Hf100–O104"]}, "outcome": "One saddle was found on the path. The path's largest rise is from the path's end to the products apart.", "values": [{"quantity": "barrier", "definition": "The energy of the saddle less that of the surface before the step.", "eV": {"r²SCAN+rVV10": 0.4, "HSE06-D3(BJ)": 0.48, "rev-vdW-DF2": 0.45, "RPBE": 0.76, "ωB97M-V": 0.52}, "agreement": "The slab's 4 methods with dispersion span 0.12 eV, or 30% of r²SCAN+rVV10's value.", "zero_point_term_to_add_eV": {"r²SCAN+rVV10": -0.07}}, {"quantity": "reverse barrier", "definition": "The energy of the saddle less that of the path's end.", "eV": {"r²SCAN+rVV10": 0.46, "HSE06-D3(BJ)": 0.46, "rev-vdW-DF2": 0.43, "RPBE": 0.41, "ωB97M-V": 0.58}, "agreement": "The slab's 4 methods with dispersion span 0.15 eV, or 33% of r²SCAN+rVV10's value.", "zero_point_term_to_add_eV": {"r²SCAN+rVV10": -0.13}}, {"quantity": "largest rise", "definition": "Each method's own largest rise from one state to a later one, between the reactants and the products, among the states that it calculated. In r²SCAN+rVV10 it's from the path's end to the products apart.", "eV": {"r²SCAN+rVV10": 0.57, "HSE06-D3(BJ)": 0.48, "rev-vdW-DF2": 0.45, "RPBE": 0.76, "ωB97M-V": 0.52}, "agreement": "The slab's 4 methods with dispersion span 0.12 eV, or 21% of r²SCAN+rVV10's value.", "zero_point_term_to_add_eV": {"r²SCAN+rVV10": -0.16}}, {"quantity": "reaction energy", "definition": "The energy of the products apart less that of the surface before the step. It's negative where the step releases energy. The surface after was relaxed from this path's end, and may not be in its lowest form.", "eV": {"r²SCAN+rVV10": 0.5, "HSE06-D3(BJ)": 0.45, "rev-vdW-DF2": 0.45, "RPBE": 0.37, "ωB97M-V": 0.46}, "agreement": "The slab's 4 methods with dispersion agree on the sign, and span 0.05 eV, or 10% of r²SCAN+rVV10's value. RPBE, without dispersion, has the same sign as r²SCAN+rVV10.", "zero_point_term_to_add_eV": {"r²SCAN+rVV10": -0.1}}, {"quantity": "reaction energy before anything leaves", "definition": "The energy of the path's end less that of the surface before the step.", "eV": {"r²SCAN+rVV10": -0.06, "HSE06-D3(BJ)": 0.02, "rev-vdW-DF2": 0.03, "RPBE": 0.35, "ωB97M-V": -0.06}, "agreement": "The slab's 4 methods with dispersion lie on both sides of zero, and span 0.09 eV. RPBE, without dispersion, has the opposite sign to r²SCAN+rVV10.", "zero_point_term_to_add_eV": {"r²SCAN+rVV10": 0.06}}, {"quantity": "desorption energy of what leaves", "definition": "The energy of the products apart less that of the path's end. It includes the surface's relaxation afterwards, and no barrier to it was searched for.", "eV": {"r²SCAN+rVV10": 0.57, "HSE06-D3(BJ)": 0.43, "rev-vdW-DF2": 0.42, "RPBE": 0.02, "ωB97M-V": 0.52}, "agreement": "The slab's 4 methods with dispersion agree on the sign, and span 0.15 eV, or 26% of r²SCAN+rVV10's value.", "zero_point_term_to_add_eV": {"r²SCAN+rVV10": -0.16}}], "rate_constants": {"about": "log₁₀ of rates in s⁻¹ over one saddle at one site, by harmonic transition-state theory. Each takes its method's energies, and r²SCAN+rVV10's quantum vibrations of the atoms that the zero-point terms cover, with those under 50 cm⁻¹ raised to that. The spread is that of the methods with dispersion. It isn't the whole error, since tunnelling, other paths, anharmonic motion and the other atoms' entropy are left out. None is given where a barrier is too low for the theory, or from a molecule that the method binds by under 3kT. They haven't been checked against measurements, and aren't rates of growth or etching.", "tables": [{"of": "From the surface before the step over the saddle. The products lie above this saddle, so the whole step can be far slower.", "rates": [{"celsius": 100, "log10_per_second": {"r²SCAN+rVV10": 7.6, "HSE06-D3(BJ)": 6.5, "rev-vdW-DF2": 6.8, "RPBE": 2.7, "ωB97M-V": 6.0}, "spread_in_decades": 1.6}, {"celsius": 200, "log10_per_second": {"r²SCAN+rVV10": 8.5, "HSE06-D3(BJ)": 7.6, "rev-vdW-DF2": 7.9, "RPBE": 4.7, "ωB97M-V": 7.3}, "spread_in_decades": 1.2}, {"celsius": 300, "log10_per_second": {"r²SCAN+rVV10": 9.1, "HSE06-D3(BJ)": 8.4, "rev-vdW-DF2": 8.6, "RPBE": 5.9, "ωB97M-V": 8.1}, "spread_in_decades": 1.0}, {"celsius": 400, "log10_per_second": {"r²SCAN+rVV10": 9.5, "HSE06-D3(BJ)": 8.9, "rev-vdW-DF2": 9.1, "RPBE": 6.8, "ωB97M-V": 8.7}, "spread_in_decades": 0.8}]}, {"of": "Backwards from the path's end over the saddle. The molecule can desorb instead, so this doesn't rank gases by how readily they react.", "rates": [{"celsius": 100, "log10_per_second": {"r²SCAN+rVV10": 8.1, "HSE06-D3(BJ)": 8.1, "rev-vdW-DF2": 8.6, "RPBE": null, "ωB97M-V": 6.5}, "spread_in_decades": 2.1}, {"celsius": 200, "log10_per_second": {"r²SCAN+rVV10": 9.1, "HSE06-D3(BJ)": 9.0, "rev-vdW-DF2": 9.4, "RPBE": null, "ωB97M-V": 7.8}, "spread_in_decades": 1.6}, {"celsius": 300, "log10_per_second": {"r²SCAN+rVV10": 9.7, "HSE06-D3(BJ)": 9.7, "rev-vdW-DF2": 10.0, "RPBE": null, "ωB97M-V": 8.6}, "spread_in_decades": 1.4}, {"celsius": 400, "log10_per_second": {"r²SCAN+rVV10": 10.1, "HSE06-D3(BJ)": 10.1, "rev-vdW-DF2": 10.4, "RPBE": null, "ωB97M-V": 9.2}, "spread_in_decades": 1.2}]}]}, "notes": ["A separate search over sites and conformers found no product of this equation alone that lies more than 0.05 eV below this path's."], "states": {"about": "All of these are r²SCAN+rVV10's, unless a key names another method. An atom's number is its place in the cell, and a bonded neighbour is any atom within about 1.3 times the sum of the covalent radii, which at a saddle can be a mere contact. Energies count from the surface before the step, with any arriving gas far away. An imaginary wavenumber is from DFT's curvature along a direction that the optimiser's model gave, so its size is a lower limit. Stiff vibrations are the harmonic ones above 1300 cm⁻¹, of the atoms around the reacting bonds alone. A slab's gap and edges are those of the whole thin slab at its k-points, surface states and underside included, so they aren't the material's own. Where a molecule has no bound empty level, its LUMO is a state of its box. The dipole is the whole cell's, and is positive where its positive end is on top.", "in_order": [{"state": "the surface before the step", "is": "a minimum", "energy_eV": 0.0, "lengths_Å": {"H102–O104": 4.44, "Hf100–O99": 4.18, "O99–H102": 0.99, "Hf100–O104": 1.93}, "stiff_vibrations_per_cm": [3154, 3527, 3805, 3858, 3971], "bonded_neighbours_Å": {"O99": "H102 0.99, Si79 1.60", "Hf100": "O106 1.91, O104 1.93, O97 1.99, O101 2.00, O96 2.34", "H102": "O99 0.99", "O104": "H105 0.96, Hf100 1.93"}, "bader_charges_e": {"O99": -1.51, "Hf100": 2.71, "H102": 0.66, "O104": -1.26}, "gap_eV": {"r²SCAN+rVV10": 5.71, "HSE06-D3(BJ)": 6.83}, "band_edges_from_the_vacuum_eV": {"r²SCAN+rVV10": {"highest_filled": -7.47, "lowest_empty": -1.76}, "HSE06-D3(BJ)": {"highest_filled": -8.38, "lowest_empty": -1.56}}, "dipole_e_Å": -0.35}, {"state": "the path's start", "is": "a minimum", "energy_eV": 0.02, "lengths_Å": {"H102–O104": 1.69, "Hf100–O99": 3.38, "O99–H102": 0.99, "Hf100–O104": 2.01}}, {"state": "the saddle", "is": "a saddle", "energy_eV": 0.4, "lengths_Å": {"H102–O104": 1.17, "Hf100–O99": 2.58, "O99–H102": 1.25, "Hf100–O104": 2.13}, "angles_deg": {"O99–H102–O104": 148, "Hf100–O104–H102": 86, "H102–O99–Hf100": 65, "O104–Hf100–O99": 58}, "imaginary_wavenumber_per_cm": 548, "stiff_vibrations_per_cm": [1312, 1737, 3624, 3757, 3873, 3898], "bonded_neighbours_Å": {"O99": "H102 1.25, Si79 1.60, Hf100 2.58", "Hf100": "O106 1.92, O101 1.97, O97 2.01, O104 2.13, O96 2.23, O99 2.58", "H102": "O104 1.17, O99 1.25", "O104": "H105 0.96, H102 1.17, Hf100 2.13"}, "bader_charges_e": {"O99": -1.55, "Hf100": 2.73, "H102": 0.64, "O104": -1.26}, "gap_eV": {"r²SCAN+rVV10": 6.15, "HSE06-D3(BJ)": 7.24}, "dipole_e_Å": -0.28}, {"state": "the path's end", "is": "a minimum", "energy_eV": -0.06, "lengths_Å": {"H102–O104": 0.96, "Hf100–O99": 2.09, "O99–H102": 2.57, "Hf100–O104": 2.33}, "stiff_vibrations_per_cm": [1594, 3670, 3703, 3835, 3845, 3874], "bonded_neighbours_Å": {"O99": "Si79 1.59, Hf100 2.09", "Hf100": "O106 1.98, O101 1.99, O97 2.03, O99 2.09, O96 2.23, O104 2.33", "H102": "O104 0.96", "O104": "H102 0.96, H105 0.97, Hf100 2.33"}, "bader_charges_e": {"O99": -1.56, "Hf100": 2.75, "H102": 0.62, "O104": -1.2}, "gap_eV": {"r²SCAN+rVV10": 5.95, "HSE06-D3(BJ)": 7.0}, "dipole_e_Å": -0.08}, {"state": "the surface after the step", "is": "a minimum", "lengths_Å": {"Hf100–O99": 2.0}, "stiff_vibrations_per_cm": [3727, 3869, 3959], "bonded_neighbours_Å": {"O99": "Si79 1.61, Hf100 2.00", "Hf100": "O106 1.90, O101 1.98, O99 2.00, O97 2.03, O96 2.24"}, "bader_charges_e": {"O99": -1.53, "Hf100": 2.74}, "gap_eV": {"r²SCAN+rVV10": 6.24, "HSE06-D3(BJ)": 7.36}, "band_edges_from_the_vacuum_eV": {"r²SCAN+rVV10": {"highest_filled": -7.8, "lowest_empty": -1.56}, "HSE06-D3(BJ)": {"highest_filled": -8.73, "lowest_empty": -1.37}}, "dipole_e_Å": -0.15}, {"state": "the leaving gas", "is": "a molecule of H₂O", "lengths_Å": {"H102–O104": 0.96}, "stiff_vibrations_per_cm": [1642, 3811, 3913], "bonded_neighbours_Å": {"H102": "O104 0.96", "O104": "H105 0.96, H102 0.96"}, "bader_charges_e": {"H102": 0.57, "O104": -1.14}, "homo_lumo_gap_eV": {"r²SCAN+rVV10": 7.22, "HSE06-D3(BJ)": 7.97}}]}, "structures": {"about": "Positions in Å of the reacting groups and the atoms that hold them, with the vacuum along +z. The slab is periodic in its plane, so two bonded atoms may be printed a cell apart. The minima and saddles are r²SCAN+rVV10's.", "the path's start": "Si79 11.23 6.59 14.89; O96 8.13 4.92 15.36; O97 7.54 2.57 16.21; O99 11.37 5.41 15.98; Hf100 8.68 3.83 17.28; O101 10.41 2.95 17.02; H102 10.78 5.62 16.76; O104 9.32 5.71 17.60; H105 9.26 6.23 18.41; O106 7.99 3.44 19.02", "the saddle": "Si79 11.19 6.59 14.91; O96 8.17 5.12 15.45; O97 7.99 2.65 16.10; O99 11.07 5.43 16.01; Hf100 9.23 3.94 17.01; O101 10.90 2.90 16.94; H102 10.52 5.90 17.03; O104 9.61 5.90 17.76; H105 9.72 6.11 18.68; O106 8.56 3.55 18.77", "the path's end": "Si79 11.15 6.52 14.87; O96 8.10 5.17 15.45; O97 8.25 2.69 16.02; O99 10.94 5.28 15.85; Hf100 9.52 4.08 16.79; O101 11.05 2.83 16.94; H102 10.04 6.79 17.73; O104 9.29 6.19 17.75; H105 9.06 5.98 18.67; O106 8.90 3.95 18.66"}, "notes_on_the_results": {"doubts": ["The step draws O97 and O99, which are to hold Hf100, from 4.8 to 3.7 Å apart. Its energies include any strain of that, and may be far lower at a closer pair."]}, "run_times": ["search for the lowest product with the learned potential PET-MAD and D3(BJ), 5 runs (106 to 109 atoms): 323 to 768 s each on 16 vCPUs (AMD EPYC, Intel Xeon).", "first guesses at the step's saddles with the learned potential PET-MAD and D3(BJ), 5 runs (106 to 109 atoms): 344 to 494 s each on 16 vCPUs (AMD EPYC, Intel Xeon).", "relaxations with a learned potential, and not DFT, 5 runs (104 to 107 atoms): 16 to 69 s each on one shared H100.", "checks of the proposed structures with the learned potential PET-MAD and D3(BJ), 6 runs (106 to 109 atoms): 43 to 150 s each on 8 vCPUs (AMD EPYC).", "r²SCAN+rVV10 relaxation in our DFT code, with the learned potential PET-MAD choosing the steps, 26 runs (101 to 107 atoms): 40 to 130 s each on 16 vCPUs (AMD EPYC, Intel Xeon).", "r²SCAN+rVV10 single point in our DFT code, with a search for lower electronic states, 31 runs (101 to 107 atoms): 40 to 200 s each on 16 vCPUs (AMD EPYC, Intel Xeon).", "r²SCAN+rVV10 relaxation of a molecule in our DFT code, with the learned potential PET-MAD choosing the steps, 3 runs (3 to 5 atoms): 12 to 27 s each on 8 vCPUs (AMD EPYC).", "r²SCAN+rVV10 single point of a molecule in our DFT code, with a search for lower electronic states, 3 runs (3 to 5 atoms): 15 to 49 s each on 8 vCPUs (AMD EPYC, Intel Xeon).", "search for the step's paths with the learned potential PET-MAD and D3(BJ) (107 atoms): 2,811 s on 16 vCPUs (AMD EPYC).", "searches for saddles and their ends with a learned potential, and not DFT, 3 runs (107 atoms): 38 to 175 s each on one shared H100.", "turning groups about their bonds, with no energies: 1 s on 4 vCPUs (AMD EPYC).", "r²SCAN+rVV10 search for saddles and their ends in our DFT code, with the learned potential PET-MAD choosing the steps (107 atoms): 1,218 s on 16 vCPUs (AMD EPYC).", "rev-vdW-DF2 single point of a molecule in our DFT code, with a search for lower electronic states (3 atoms): 19 s on 8 vCPUs (Intel Xeon).", "RPBE single point of a molecule in our DFT code, with a search for lower electronic states (3 atoms): 9 s on 8 vCPUs (Intel Xeon).", "HSE06-D3(BJ) single point of a molecule in our DFT code, with a search for lower electronic states (3 atoms): 15 s on 8 vCPUs (Intel Xeon).", "ωB97M-V single point of a molecule in our DFT code, with a search for lower electronic states (3 atoms): 55 s on 8 vCPUs (Intel Xeon).", "rev-vdW-DF2 single point in our DFT code, with a search for lower electronic states (107 atoms): 34 s on 16 vCPUs (AMD EPYC).", "RPBE single point in our DFT code, with a search for lower electronic states (107 atoms): 28 s on 16 vCPUs (AMD EPYC).", "HSE06-D3(BJ) single point in our DFT code, with a search for lower electronic states (107 atoms): 16 s on one H200.", "ωB97M-V single point in our DFT code, with a search for lower electronic states (107 atoms): 38 s on one H200.", "rev-vdW-DF2 single points on 3 structures in our DFT code, with a search for lower electronic states (107 atoms): 89 s on 16 vCPUs (AMD EPYC).", "RPBE single points on 3 structures in our DFT code, with a search for lower electronic states (107 atoms): 62 s on 16 vCPUs (AMD EPYC).", "HSE06-D3(BJ) single points on 3 structures in our DFT code, with a search for lower electronic states (107 atoms): 32 s on one H200.", "ωB97M-V single points on 3 structures in our DFT code, with a search for lower electronic states (107 atoms): 109 s on one H200.", "r²SCAN+rVV10 force constants by finite differences in our DFT code, 4 runs (104 to 107 atoms): 465 to 1,519 s each on 16 vCPUs (AMD EPYC, Intel Xeon).", "r²SCAN+rVV10 force constants by finite differences in our DFT code (3 atoms): 137 s on 8 vCPUs (Intel Xeon)."]}